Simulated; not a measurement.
{"formula": "LaPd4Pt2", "space_group": "I4/mmm", "property": "surface energy and work function", "of": {"face": "(1 0 1)", "termination": "2 Pd, with Pt at 0.19 Å beneath it as cut"}, "method": {"name": "r²SCAN on a slab", "program": "dft", "known_error": "In our r²SCAN tests, work functions were 0.2 eV too low on average and up to 0.7 (37 faces of 16 crystals), and five elements' mean surface energies within 21% of measurement; compounds' are untested."}, "notes": ["The surface stress is rough: in our test on one face of a metal, it went from 0.8 to 1.9 N/m with the mesh and the thickness.", "The slab is bare and stoichiometric. A learned potential (PET-OMat) chose its cut and starting positions, from which r²SCAN relaxed it. A reconstruction may have been missed, and no other thickness was tried.", "The values leave out spin–orbit coupling."], "structure": {"cell": {"a": 6.76, "c": 5.364}, "sites": [["La", "2a", 0, 0, 0], ["Pd", "8h", 0.2953, 0.2953, 0], ["Pt", "4d", 0, 0.5, 0.25]], "relaxed_in": "r²SCAN", "starting_structure": "a calculated one from the Alexandria database", "slab": {"atoms": 28, "thickness_A": 16.8, "surface_cell": {"a": 5.48, "b": 5.48, "gamma": 76.1}}}, "values": {"surface_energy_J_per_m2": 1.58, "work_function_eV": 4.77, "tensile_surface_stress_averaged_over_directions_N_per_m": 1.8, "outer_atoms_move_out_from_slab_middle_A": {"Pd": -0.07}}, "ground_state": {"method": "r²SCAN", "program": "dft", "energy_above_hull_meV_per_atom": 28, "magnetic_order": "none"}, "notes_on_the_results": {"notes": ["The cut breaks 13.7 La–Pd (3.32 Å), 13.7 Pd–Pd (2.77 to 2.82 Å), 13.7 Pd–Pt (2.77 Å) and 3.4 Pt–Pt (2.68 Å) bonds per nm², for the two new faces together.", "Another cut of this face gives 1.56 J/m²."]}, "run_times": {"this_property": ["The learned potential PET-OMat, first guess at the structure, which DFT may not use (7 atoms): 14 s on 4 vCPUs (AMD EPYC).", "The learned potential PET-OMat, screening and relaxations of candidate slabs, 3 runs (at most 112 atoms): from 51 s (1 face) to 4.2 min (12 faces) on 16 vCPUs, summing to 6.0 min.", "r²SCAN relaxation in a fixed cell, 4 runs (cell with vacuum): from 15 s (21 atoms, 49 k-points, 4 steps) to 95 s (28 atoms, 49 k-points, 4 steps) on 16 vCPUs, summing to 3.9 min.", "r²SCAN single point, 5 runs: from 21 s (21 atoms, 121 k-points, cell with vacuum) to 57 s (56 atoms, 56 k-points, cell with vacuum) on 16 vCPUs (AMD EPYC), summing to 2.5 min.", "r²SCAN single point, 3 runs (7 atoms): from 28 s (1,600 k-points) to 51 s (1,760 k-points) on 4 vCPUs (AMD EPYC), summing to 1.8 min.", "Together these used 3.4 vCPU-hours.", "These runs were for 4 cuts of its faces together."]}}